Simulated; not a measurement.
{"formula": "Ag2AuBi", "space_group": "Cmcm", "property": "Bader charges", "method": {"name": "r²SCAN, with Bader's analysis of the density", "program": "our DFT code", "known_error": "In our tests on over 100 crystals, our DFT code's and VASP's mean charges of an element differed by 0.01 e in the median, and by about 0.3 e at most, in perchlorates, where our DFT code's match a calculation with all the electrons."}, "notes": ["A Bader charge is not an oxidation state: in a salt it's usually smaller, and in an alloy it also counts how the atoms share the space.", "Our own script averages the atoms' charges, and gives any maximum of the density on a bond between two like atoms of a non-metal or metalloid to those atoms.", "Electrons between the atoms, as in an electride, count as an atom's unless the density has a maximum there.", "The values leave out spin–orbit coupling."], "structure": {"cell": {"a": 3.369, "b": 11.188, "c": 8.927}, "sites": [["Ag", "8f", 0, 0.1381, 0.0174], ["Au", "4c", 0, 0.7219, 0.25], ["Bi", "4c", 0, 0.4594, 0.25]], "relaxed_in": "r²SCAN", "starting_structure": "a calculated one from the Alexandria database"}, "values": {"mean_charges_e": {"Ag": 0.07, "Au": -0.45, "Bi": 0.3}, "mean_basin_volumes_Å3": {"Ag": 18.9, "Au": 21.3, "Bi": 25.1}}, "ground_state": {"method": "r²SCAN", "program": "our DFT code", "energy_above_hull_meV_per_atom": 124, "magnetic_order": "none"}, "run_times": {"this_property": ["Our DFT code, r²SCAN single point with Bader charges (8 atoms, 576 k-points): 29 s on 4 vCPUs (AMD EPYC)."]}}